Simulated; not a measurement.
{"formula": "Cu2MnSiSe4", "space_group": "I-42m", "property": "magnetic ground state among collinear orders", "method": {"name": "r²SCAN", "program": "dft", "known_error": "On insulators without a U in our tests, it told rightly whether a magnet has a net moment or is an antiferromagnet in 124 of 135, missed measured ordered moments by 0.4 μB on average, and gave an order to 9 of 22 that really have none. Its competing phases and elements may have used any of our builds. Put on one zero, their energies agreed within 0.13 meV per atom in nine of ten, but about one magnetic run in fifty ended in another state."}, "notes": ["The moments are spins alone, and a site's is that within a sphere whose radius is about 0.4 of its atom's shortest bond."], "caution": "Some of these results are doubtful; see the notes after them.", "values": {"magnetic_order": "antiferromagnetic", "kind_of_order_is_decided_in_this_method": true, "net_moment_μB_per_formula_unit": 0.0, "site_moments_μB": {"Mn": [4.28, -4.28]}, "list_of_orders": [{"order": "the ground state's order (spins opposed in half of the Mn–Mn pairs at 5.64 Å and half at 6.75 Å)", "energy_meV_per_magnetic_atom": -7.3}, {"order": "spins opposed in all of the Mn–Mn pairs at 5.64 Å and half at 6.75 Å", "energy_meV_per_magnetic_atom": -3.0}, {"order": "spins opposed in none of the Mn–Mn pairs at 5.64 Å and all at 6.75 Å", "energy_meV_per_magnetic_atom": -1.0}, {"order": "parallel spins", "energy_meV_per_magnetic_atom": 0}]}, "structure": {"cell": {"a": 5.64, "c": 10.888}, "sites": [["Cu", "4d", 0, 0.5, 0.25], ["Mn", "2a", 0, 0, 0], ["Si", "2b", 0, 0, 0.5], ["Se", "8i", 0.231, 0.231, 0.373]], "relaxed_in": "r²SCAN", "starting_structure": "a calculated one from the Alexandria database"}, "ground_state": {"method": "r²SCAN", "program": "dft", "energy_above_hull_meV_per_atom": 2}, "notes_on_the_results": {"notes": ["By their coarse meshes of k-points, the list's energies can be several meV off.", "Spins are opposed in half of the Mn–Mn pairs at 5.64 Å and in half at 6.75 Å. The spins form alternating (101) layers, 5.0 Å apart.", "This is the lowest state found from four collinear starts. The list's distances and energies, per Mn, are from rougher runs with fewer k-points, on the structure relaxed from parallel spins. With the full k-points, and relaxed only where that promised a gain, this state lies 6.7 meV per Mn below parallel spins. Relaxing this order promised next to no gain, so its structure is the one to which the parallel start relaxed.", "Without a U, the gap in r²SCAN of a compound with moments on an open d shell can be several times too narrow."]}}